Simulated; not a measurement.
{"formula": "Mo2Te3Se", "space_group": "P3m1", "property": "Seebeck coefficient against doping and temperature", "of": {"carriers": "holes"}, "method": {"name": "Boltzmann equation at a constant relaxation time, on r²SCAN's bands with spin–orbit coupling and without rVV10", "program": "The DFT code and BoltzTraP2 26.3.1", "known_error": "In our tests on 18 doped crystals with gaps under 1 eV in r²SCAN, it missed 76 measured coefficients by 24 μV/K in the median, and nine in ten by under 100. Our checks add no k-points between the lines that a note describes, so a value can occasionally be off by several times what they show, above all where many bands cross near an edge, as in a supercell."}, "notes": ["The undoped values hang on the gap, and the coefficient above all on the assumption that electrons and holes have the same relaxation time. At 300 K they hold only for a perfect crystal, since a real one's defects can outnumber so few carriers.", "Each mass is that of one parabolic band with as many holes and the same conductivity or Seebeck coefficient. Those are of the holes alone, and count the undoped crystal's own among them.", "While one sign of carrier conducts, the coefficient depends on how the relaxation time changes with energy, and not on its length. The second set of values has scattering in proportion to the density of states, which in doped crystals missed measurements by more, nearly always falling short, and sometimes had the wrong sign.", "The highest power factor is sought among the dopings of 10¹⁷ to 10²¹ per cm³ that give the coefficient the carriers' own sign, and leave the Fermi level within 0.5 eV of the gap.", "Doping only moves the Fermi level in the static crystal's bands, which is crude at 10²¹ per cm³. Phonon drag and polarons are left out, and whether the crystal can be so doped or so heated isn't calculated.", "The remaining notes are on the crystal's structure and ground state.", "Without spin–orbit coupling, a narrow gap in r²SCAN+rVV10 of a compound of Sb, Te, Hg or Tl can be too wide as well as too narrow."], "caution": "Some of these results are doubtful; see the notes after them.", "values": {"net_doping_per_cm3": [1e+18, 1e+19, 1e+20, 1e+21], "seebeck_coefficient_microvolt_per_K": {"300 K": [570, 373, 184, 39], "600 K": [461, 449, 255, 84], "900 K": [-83, 244, 299, 127]}, "seebeck_coefficient_with_scattering_by_density_of_states_microvolt_per_K": {"300 K": [538, 342, 156, 8], "600 K": [446, 411, 218, 31], "900 K": [-2, 257, 249, 60]}, "seebeck_coefficient_by_axis_microvolt_per_K": {"a": {"300 K": [572, 375, 184, 38], "600 K": [474, 449, 255, 84], "900 K": [-39, 270, 299, 126]}, "c": {"300 K": [467, 270, 96, 57], "600 K": [-274, 361, 201, 165], "900 K": [-617, -513, 258, 240]}}, "conductivity_over_relaxation_time_1e18_per_ohm_m_s": {"300 K": [0.018, 0.18, 1.8, 18], "600 K": [0.023, 0.19, 1.9, 17], "900 K": [0.22, 0.27, 1.7, 15]}, "conductivity_over_relaxation_time_by_axis_1e18_per_ohm_m_s": {"a": {"300 K": [0.027, 0.27, 2.7, 28], "600 K": [0.034, 0.28, 2.8, 25], "900 K": [0.31, 0.39, 2.6, 23]}, "c": {"300 K": [0.001, 0.0097, 0.057, 0.19], "600 K": [0.0012, 0.005, 0.042, 0.27], "900 K": [0.05, 0.027, 0.041, 0.37]}}, "undoped_seebeck_coefficient_microvolt_per_K": {"300 K": -381, "600 K": -192, "900 K": -129}, "undoped_seebeck_coefficient_with_scattering_by_density_of_states_microvolt_per_K": {"300 K": -479, "600 K": -137, "900 K": -43}, "undoped_seebeck_coefficient_by_axis_microvolt_per_K": {"a": {"300 K": -383, "600 K": -159, "900 K": -86}, "c": {"300 K": null, "600 K": -806, "900 K": -618}}, "undoped_conductivity_over_relaxation_time_1e18_per_ohm_m_s": {"300 K": 1.1e-05, "600 K": 0.015, "900 K": 0.22}, "undoped_conductivity_over_relaxation_time_by_axis_1e18_per_ohm_m_s": {"a": {"300 K": 1.6e-05, "600 K": 0.022, "900 K": 0.31}, "c": {"300 K": 4.4e-07, "600 K": 0.0023, "900 K": 0.054}}, "undoped_carriers_of_each_sign_per_cm3": {"300 K": 200000000000000.0, "600 K": 3.1e+17, "900 K": 5.1e+18}, "fermi_level_below_the_valence_band_top_eV": {"300 K": [-0.11, -0.05, 0.03, 0.22], "600 K": [-0.26, -0.14, -0.02, 0.2], "900 K": [-0.31, -0.25, -0.08, 0.17]}, "conductivity_mass_in_electron_masses": {"300 K": [1.6, 1.6, 1.5, 1.5], "600 K": [1.5, 1.5, 1.5, 1.7], "900 K": [1.6, 1.6, 1.6, 1.8]}, "seebeck_mass_in_electron_masses": {"300 K": [1.8, 1.8, 1.8, 1.3], "600 K": [1.7, 1.7, 1.6, 1.5], "900 K": [1.6, 1.6, 1.6, 1.6]}, "highest_power_factor_over_relaxation_time_1e10_W_per_m_K2_s": {"300 K": 6.7, "600 K": 15, "900 K": 25}, "doping_at_that_power_factor_per_cm3": {"300 K": 2e+20, "600 K": 3e+20, "900 K": 7e+20}, "seebeck_coefficient_at_that_power_factor_microvolt_per_K": {"300 K": 130, "600 K": 155, "900 K": 152}, "gap_of_these_bands_eV": 0.65}, "structure": {"cell": {"a": 3.481, "c": 13.903}, "sites": [["Mo", "1a", 0, 0, 0], ["Mo", "1b", "1/3", "2/3", 0.4844], ["Te", "1a", 0, 0, 0.3535], ["Te", "1a", 0, 0, 0.6149], ["Te", "1b", "1/3", "2/3", 0.8683], ["Se", "1b", "1/3", "2/3", 0.114]], "relaxed_in": "r²SCAN+rVV10", "starting_structure": "a calculated one from the Materials Project"}, "ground_state": {"method": "r²SCAN+rVV10", "program": "dft", "energy_above_hull_meV_per_atom": 21, "magnetic_order": "none"}, "notes_on_the_results": {"notes": ["The undoped crystal's own electrons and holes change the coefficient by 10 μV/K or more up to 10¹⁸ per cm³ at 600 K and up to 10¹⁹ at 900 K, and the second set's often at heavier doping and lower temperature too. Those values, of which some even have their sign reversed, hang on the gap, and on giving electrons and holes the same relaxation time. r²SCAN usually makes a gap too narrow. HSE06 gives these bands a gap of 0.95 eV.", "The bands have a gap of 0.65 eV, against a gap of 0.67 eV without spin–orbit coupling.", "The sums count the calculated bands' states within 1.2 eV of the band edges, with BoltzTraP2's limit on the Fermi function's argument (fd._FD_XMAX) set to 60. For the second set, our script finds the mean squared velocity at each energy in bins of 0.005 meV, on up to eight randomly shifted k-meshes.", "BoltzTraP2 interpolated the bands from 311 k-points that symmetry leaves distinct, and misses further points near the edges by about 1 meV. The crystal's lattice planes lie up to 13.9 Å apart, so each k-point near a band edge was put on a line of 12 across the zone, at right angles to those planes. As a check, the sums were repeated with lines of half as many, and with a Fourier series that is smoother from one line to the next, each time with other random shifts. That changes the given tables of Seebeck coefficients and conductivities by 2% or less, with a coefficient's size taken as at least 86 μV/K and at most 500. Any that it changes by over 5%, or doesn't give, is null, as is an axis's coefficient wherever its conductivity is. So is any mass or power factor that rests on one, or itself changes by over 10%, or whose best doping isn't settled.", "The values without an axis are for grains of all orientations side by side. It can conduct under 5% as well along c as it does at best, so the coefficient there is of little use, and a few carriers of the other sign can set it.", "The remaining notes are on the crystal's structure and ground state.", "Learned potentials relaxed some other structures of this formula and put them higher, and DFT didn't calculate them, so one may still be lower."]}, "run_times": {"this_property": ["r²SCAN single point, 2 runs (6 atoms): 6 s (98 k-points) and 11 s (324 k-points) on 4 vCPUs (Intel Xeon).", "r²SCAN single point with band energies, 2 runs (6 atoms, 225 k-points): 10 s (bands at 8 k-points) and 14 s (bands at 112 k-points) on 4 vCPUs.", "r²SCAN+SOC single point with band energies, 3 runs (6 atoms, 225 k-points): from 29 s (bands at 38 k-points) to 3.8 min (bands at 211 k-points) on 4 vCPUs (Intel Xeon), summing to 5.5 min.", "BoltzTraP2, band interpolation and Boltzmann transport, 3 runs (6 atoms, 18 bands): from 43 s (164 irreducible k-points) to 50 s (311 irreducible k-points) on 4 vCPUs (AMD EPYC), summing to 2.3 min.", "Together these used 34 vCPU-minutes."]}}